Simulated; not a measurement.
{"formula": "NaV3(SO4)2(OH)6", "space_group": "R-3m", "property": "refractive index and optical absorption", "method": {"name": "r²SCAN+U by independent particles, moved to HSE06's gap, without excitons, local fields, phonons or spin–orbit coupling", "program": "dft", "known_error": "We have no test on magnets, and in our tests on 54 other crystals with direct gaps over 1.2 eV, it missed the refractive index measured below the gap by 3% on average."}, "notes": ["The onsets share the error of HSE06's gap. In our tests on seven magnetic oxides of Ti or V, HSE06's gap was 0.9 to 2.2 eV wider than the measured one.", "Coordinates of k are in the reciprocal axes of the conventional cell.", "The remaining notes are on the crystal's structure and ground state.", "In our tests on oxides, the gap in r²SCAN with a U missed measured ones by 0.5 eV on average, and was about as often too wide as too narrow.", "r²SCAN+U can choose the wrong magnetic order, or give one to a crystal that really has none."], "caution": "Some of these results are doubtful; see the notes after them.", "values": {"refractive_index_at_long_wavelengths": 1.72, "electronic_permittivity": 2.96, "refractive_index_at_589_nm": 1.75, "refractive_index_at_589_nm_by_polarisation": {"across c": 1.79, "along c": 1.68}, "birefringence_at_long_wavelengths": 0.088, "birefringence_at_589_nm": 0.111, "abbe_number": 24, "onset_of_direct_absorption_at_1_per_μm_eV": 3.17, "onset_above_band_gap_eV": 0.04, "onset_of_direct_absorption_at_10_per_μm_eV": 3.24, "direct_absorption_at_589_nm_per_μm": 0, "efficiency_of_an_ideal_solar_cell_0.5_μm_thick_by_direct_absorption_percent": 2.7}, "structure": {"cell": {"a": 7.286, "c": 16.832}, "sites": [["Na", "3a", 0, 0, 0], ["V", "9d", 0.5, 0, 0.5], ["H", "18h", 0.1386, 0.8614, 0.5615], ["S", "6c", 0, 0, 0.3111], ["O", "6c", 0, 0, 0.3982], ["O", "18h", 0.111, 0.889, 0.7179], ["O", "18h", 0.127, 0.873, 0.1331]], "relaxed_in": "r²SCAN+U (U = 1 eV on V)", "starting_structure": "a measured one, of the deuterated compound, from the Crystallography Open Database"}, "ground_state": {"method": "r²SCAN+U", "program": "dft", "energy_above_hull_meV_per_atom": 0, "magnetic_order": "ferromagnetic", "kind_of_order_is_decided_in_this_method": false}, "notes_on_the_results": {"notes": ["Every transition is moved up by 1.62 eV, which makes the least direct gap 3.12 eV, as in HSE06. That is also its band gap.", "The transition across r²SCAN+U's least direct gap, at a point near k = (0.33, 0.34, 0.44), is forbidden or nearly so: its Kane energy 2|p|²/m is under 0.01 eV. No transition at that point up to 3.0 eV higher has a mean Kane energy of 1 eV.", "Some polarisation reaches 1 per μm at 3.16 eV, but from 4.04 to 5.16 eV none does, and only at 5.22 eV do they all. By axis, it is first reached at 3.16 eV across c and 5.22 eV along c. In between, the strongest absorption falls back to 0.00 per μm, at 4.82 eV.", "Up to 10 eV, the mean ε₂, smoothed, has peaks of 0.66 at 3.5 eV, 1.5 at 5.9 eV, 1.3 at 7.3 eV and 2.8 at 9.0 eV.", "Sunlight (AM1.5G) offers 1.3 mA/cm² above the band gap of 3.12 eV, of which a film 500 nm thick on a mirror, with no reflection at its front, absorbs 1.0. With only the radiative loss of a perfect absorber with that gap, a film's efficiency would be 2.7%. That is as uncertain as the absorption near the edge.", "The shift exceeds the gap that it corrects, so the strength of the absorption near the edge is uncertain. Where that absorption is strong, the index is uncertain too, even at long wavelengths. In a magnet one shift for all transitions is crude, and those within an ion's own shell, which colour many such crystals, are missing.", "A weaker band lies below the main absorption, and the onset at 1 per μm may be either's.", "The remaining notes are on the crystal's structure and ground state.", "The magnetic order is undecided, since the lowest states are too close to rank with confidence."]}, "run_times": {"this_property": ["HSE06 single point with band energies (26 atoms, 3×3×3 k-mesh, bands at 4 k-points, spin-polarised): 54 s on 16 vCPUs (AMD EPYC).", "r²SCAN+U single point with independent-particle optics, 2 runs (26 atoms, 196 k-points, spin-polarised): 27 s (1 k-point for the optics, 47 empty bands) and 8.7 min (79 empty bands) on 16 vCPUs (AMD EPYC).", "Together these used 2.7 vCPU-hours."]}}